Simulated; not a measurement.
{"formula": "ZrOSe", "space_group": "P2_13", "property": "Seebeck coefficient against doping and temperature", "of": {"carriers": "electrons"}, "method": {"name": "Boltzmann equation at a constant relaxation time, on HSE06's bands with spin–orbit coupling, as our own script fitted them to its levels and r²SCAN's", "program": "The DFT code and BoltzTraP2 26.3.1", "known_error": "In our only tests with gaps over 1 eV in r²SCAN, on three oxides and TiCoSb, whose gaps reach 2.2 eV, it fell short of all 14 measured coefficients, typically by a third."}, "notes": ["BoltzTraP2 interpolated the bands from 97 k-points that symmetry leaves distinct, and misses further points near the edges by about 2 meV.", "Each mass is that of one parabolic band with as many electrons and the same conductivity or Seebeck coefficient.", "While one sign of carrier conducts, the coefficient depends on how the relaxation time changes with energy, and not on its length. The second set of values has scattering in proportion to the density of states, which in doped crystals missed measurements by more, nearly always falling short, and sometimes had the wrong sign.", "The highest power factor is sought among the dopings of 10¹⁷ to 10²¹ per cm³ that give the coefficient the carriers' own sign, and leave the Fermi level within 0.5 eV of the gap.", "Doping only moves the Fermi level in the static crystal's bands, which is crude at 10²¹ per cm³. Phonon drag and polarons are left out, and whether the crystal can be so doped or so heated isn't calculated.", "The remaining notes are on the crystal's structure and ground state.", "The gap in r²SCAN is typically 20 to 30% too narrow, by our tests."], "values": {"net_doping_per_cm3": [1e+18, 1e+19, 1e+20, 1e+21], "seebeck_coefficient_microvolt_per_K": {"300 K": [-631, -433, -243, -93], "600 K": [-724, -526, -329, -144], "900 K": [-766, -568, -370, -176]}, "seebeck_coefficient_with_scattering_by_density_of_states_microvolt_per_K": {"300 K": [-550, -354, -172, -73], "600 K": [-670, -472, -279, -117], "900 K": [-724, -526, -330, -143]}, "conductivity_over_relaxation_time_1e18_per_ohm_m_s": {"300 K": [0.027, 0.27, 2.6, 21], "600 K": [0.022, 0.22, 2.1, 19], "900 K": [0.019, 0.18, 1.8, 17]}, "fermi_level_above_the_conduction_band_bottom_eV": {"300 K": [-0.12, -0.06, 0.0, 0.1], "600 K": [-0.31, -0.19, -0.07, 0.08], "900 K": [-0.52, -0.34, -0.16, 0.05]}, "conductivity_mass_in_electron_masses": {"300 K": [1.0, 1.0, 1.1, 1.4], "600 K": [1.3, 1.3, 1.3, 1.5], "900 K": [1.5, 1.5, 1.5, 1.7]}, "seebeck_mass_in_electron_masses": {"300 K": [2.9, 2.9, 3.0, 3.3], "600 K": [3.0, 3.0, 3.0, 2.9], "900 K": [2.8, 2.8, 2.7, 2.6]}, "highest_power_factor_over_relaxation_time_1e10_W_per_m_K2_s": {"300 K": 19, "600 K": 41, "900 K": 52}, "doping_at_that_power_factor_per_cm3": {"300 K": 4e+20, "600 K": 7e+20, "900 K": 1e+21}, "seebeck_coefficient_at_that_power_factor_microvolt_per_K": {"300 K": -142, "600 K": -168, "900 K": -180}, "gap_of_these_bands_eV": 2.8}, "structure": {"cell": {"a": 5.845}, "sites": [["Zr", "4a", 0.0779, 0.0779, 0.0779], ["O", "4a", 0.6504, 0.6504, 0.6504], ["Se", "4a", 0.3413, 0.3413, 0.3413]], "relaxed_in": "r²SCAN", "starting_structure": "a calculated one from the Materials Project"}, "ground_state": {"method": "r²SCAN", "program": "dft", "energy_above_hull_meV_per_atom": 34, "magnetic_order": "none"}, "notes_on_the_results": {"notes": ["The bands are r²SCAN's, corrected by a fit to HSE06's own levels at 34 k-points. Near the edges the fit misses a point that is left out of it by about 2 meV, on average.", "The bands have a gap of 2.80 eV, against a gap of 2.24 eV in r²SCAN with spin–orbit coupling.", "Within 0.3 eV of their bottom, the conduction bands have minima at a point near k = (0.38, 0.38, 0.38) (8 valleys, in one spin–orbit branch), at a point near k = (0.38, 0.38, 0.37) (8 valleys, in one spin–orbit branch, 0.03 eV higher) and at R (one valley, 0.28 eV higher). Here k is in the reciprocal axes of the conventional cell. Valleys with a barrier of under 15 meV between them count as one. Where the coupling parts the spins, a valley that is named for a point may lie beside it.", "The remaining notes are on the crystal's structure and ground state.", "An estimate puts this formula's other structure higher. It rests on a stored DFT result in the DFT code's r²SCAN+rVV10, shifted by a fit to the scale of the DFT code's r²SCAN. Only the shift depends on a structure that a learned potential relaxed."]}, "run_times": {"this_property": ["r²SCAN+SOC single point with band energies, 3 runs (12 atoms, 54 k-points): from 15 s (bands at 34 k-points) to 33 s (bands at 77 k-points) on 16 vCPUs (Intel Xeon), summing to 65 s.", "r²SCAN+SOC single point with band energies, 2 runs (12 atoms, 54 k-points, bands at 4 k-points): 17 to 22 s each on 4 vCPUs (Intel Xeon).", "Gaussian-process model of a hybrid's correction to the bands, 3 runs: 1 to 2 s each on 4 vCPUs (Intel Xeon), summing to 4 s.", "HSE06+SOC single point with band energies, 3 runs (12 atoms, 3×3×3 k-mesh, light settings): from 88 s to 2.6 min (both of those: bands at 9 k-points) on 16 vCPUs, summing to 6.3 min.", "BoltzTraP2, band interpolation and Boltzmann transport (12 atoms, 24 bands, 97 irreducible k-points): 8 s on 4 vCPUs (Intel Xeon).", "BoltzTraP2, band interpolation and search for valleys (12 atoms, 24 bands, 97 irreducible k-points): 2 s on 4 vCPUs (Intel Xeon).", "Together these used 2.0 vCPU-hours."]}}